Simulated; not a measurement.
{"formula": "MgCr3Pd12", "space_group": "P4/mmm", "property": "orbital make-up of the electronic states", "method": {"name": "r²SCAN, with Löwdin's projections of the states", "program": "our DFT code", "known_error": "In our tests on 61 crystals, our DFT code and VASP agreed within 0.05 eV on a centre and 1 point on a share nine times in ten, but another choice of orbitals often changes a share by 10 to 60% of itself, and typically moves a centre by 0.1 eV, or by 0.3 for an early metal's d and 0.7 for a metal's p."}, "notes": ["Our DFT code projects the states on free atoms' orbitals, made orthogonal by Löwdin's method, and our own script averages over energy, so counts and shares are approximate.", "A shell's centre is the mean energy of the middle 80% of its filled states, over all its element's atoms, and its marks are the means around their 10% and 90% points. Its count includes its share of the bonds, so a formally empty shell has one too.", "Energies are from the Fermi level, and states are counted down to −12 eV, or −17 for Cr 3d. A shell may have gaps between its marks, so its centre is a mean and needn't be a level. Weight in a distant band can pull a mark far out, and the centre too.", "Densities of states are of both spins, and are converged to about 5%, except beside narrow peaks and in dips. Those at the Fermi level are averaged over about 0.1 eV, so beside a steep edge they take in its tail.", "The rest of the states lies in shells that aren't named, such as most elements' outer s, or in no orbital, as between the atoms. Most metals' empty p shells aren't projected on, so their neighbours' counts and shares take in part of that weight.", "The remaining notes are on the crystal's structure and ground state.", "r²SCAN can give a metal moments that are too large, or that the real one lacks, and can choose the wrong order."], "values": {"filled_shells": {"Cr 3d": {"electrons_per_atom": 4.8, "centre_eV": -1.83, "lower_mark_eV": -4.3, "upper_mark_eV": -0.3}, "Pd 4d": {"electrons_per_atom": 9.4, "centre_eV": -2.75, "lower_mark_eV": -4.6, "upper_mark_eV": -0.7}}, "states_at_the_fermi_level_per_eV_per_atom": 1.21, "mean_states_per_eV_per_atom_in_ranges_from_the_fermi_level": {"−1.5 to 0 eV": 1.37, "−0.3 to 0 eV": 1.41, "0 to 0.3 eV": 0.77, "0 to 1.5 eV": 0.42}, "shares_at_the_fermi_level_percent": {"Pd 4d": 68, "Cr 3d": 25, "the rest": 8}, "states_at_the_fermi_level_per_eV_per_atom_of_its_element": {"Cr 3d": 1.58, "Pd 4d": 1.1}}, "structure": {"cell": {"a": 3.901, "c": 15.621}, "sites": [["Mg", "1a", 0, 0, 0], ["Cr", "1b", 0, 0, 0.5], ["Cr", "2g", 0, 0, 0.2507], ["Pd", "1c", 0.5, 0.5, 0], ["Pd", "1d", 0.5, 0.5, 0.5], ["Pd", "2h", 0.5, 0.5, 0.2515], ["Pd", "4i", 0, 0.5, 0.1275], ["Pd", "4i", 0, 0.5, 0.3756]], "relaxed_in": "r²SCAN", "starting_structure": "a calculated one from the Alexandria database"}, "ground_state": {"method": "r²SCAN", "program": "our DFT code", "energy_above_hull_meV_per_atom": 0, "magnetic_order": "antiferromagnetic"}, "notes_on_the_results": {"notes": ["Within 1.5 eV of the Fermi level the density of states, per eV and atom and averaged over about 0.1 eV, is highest (2.06) at the lower end of that range. Within 1.5 eV of the Fermi level it is lowest (0.17) at the upper end of that range."]}, "run_times": {"this_property": ["Our DFT code, r²SCAN single point with density of states (32 atoms, 7×7×7 k-mesh, 12×12×12 k-mesh for the density of states, spin-polarised): 9.2 min on 16 vCPUs (Intel Xeon)."]}}